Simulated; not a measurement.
{"formula": "Cu3PSe4", "space_group": "I-42m", "property": "Seebeck coefficient against doping and temperature", "of": {"carriers": "electrons"}, "method": {"name": "Boltzmann equation at a constant relaxation time, on HSE06's bands with spin–orbit coupling, as our own script fitted them to its levels and r²SCAN's", "program": "The DFT code and BoltzTraP2 26.3.1", "known_error": "In our tests on 16 doped crystals with gaps under 1 eV in r²SCAN, it missed 66 measured coefficients by 20 μV/K in the median, and nine in ten by under 70."}, "notes": ["BoltzTraP2 interpolated the bands from 235 k-points that symmetry leaves distinct, and misses further points near the edges by about 1 meV.", "Each mass is that of one parabolic band with as many electrons and the same conductivity or Seebeck coefficient. Those are of the electrons alone, and count the undoped crystal's own among them.", "The values without an axis are for grains of all orientations side by side.", "While one sign of carrier conducts, the coefficient depends on how the relaxation time changes with energy, and not on its length. The second set of values has scattering in proportion to the density of states, which in doped crystals missed measurements by more, nearly always falling short, and sometimes had the wrong sign.", "The highest power factor is sought among the dopings of 10¹⁷ to 10²¹ per cm³ that give the coefficient the carriers' own sign, and leave the Fermi level within 0.5 eV of the gap.", "Doping only moves the Fermi level in the static crystal's bands, which is crude at 10²¹ per cm³. Phonon drag and polarons are left out, and whether the crystal can be so doped or so heated isn't calculated.", "The remaining notes are on the crystal's structure and ground state.", "r²SCAN puts Cu's and Ag's filled d levels too high, so such a compound's gap is typically 0.6 to 1.1 eV too narrow, and can close."], "caution": "Some of these results are doubtful; see the notes after them.", "values": {"net_doping_per_cm3": [1e+18, 1e+19, 1e+20, 1e+21], "seebeck_coefficient_microvolt_per_K": {"300 K": [-442, -251, -97, -29], "600 K": [-544, -348, -168, -64], "900 K": [-462, -410, -224, -95]}, "seebeck_coefficient_with_scattering_by_density_of_states_microvolt_per_K": {"300 K": [-380, -191, -53, 6], "600 K": [-473, -278, -101, 3], "900 K": [-461, -332, -145, -14]}, "seebeck_coefficient_by_axis_microvolt_per_K": {"a": {"300 K": [-444, -252, -99, -33], "600 K": [-548, -352, -173, -70], "900 K": [-490, -418, -233, -102]}, "c": {"300 K": [-439, -247, -91, 1], "600 K": [-529, -333, -148, -23], "900 K": [-369, -380, -192, -54]}}, "conductivity_over_relaxation_time_1e18_per_ohm_m_s": {"300 K": [0.069, 0.68, 6.4, 35], "600 K": [0.062, 0.61, 5.7, 34], "900 K": [0.066, 0.52, 4.9, 32]}, "conductivity_over_relaxation_time_by_axis_1e18_per_ohm_m_s": {"a": {"300 K": [0.077, 0.76, 7.2, 45], "600 K": [0.07, 0.69, 6.5, 44], "900 K": [0.076, 0.61, 5.8, 42]}, "c": {"300 K": [0.053, 0.53, 4.7, 14], "600 K": [0.045, 0.44, 3.9, 14], "900 K": [0.046, 0.34, 3.1, 13]}}, "undoped_seebeck_coefficient_microvolt_per_K": {"600 K": -129, "900 K": -46}, "undoped_seebeck_coefficient_with_scattering_by_density_of_states_microvolt_per_K": {"600 K": -391, "900 K": -272}, "undoped_seebeck_coefficient_by_axis_microvolt_per_K": {"a": {"600 K": -206, "900 K": -116}, "c": {"600 K": 60, "900 K": 135}}, "undoped_conductivity_over_relaxation_time_1e18_per_ohm_m_s": {"600 K": 0.0011, "900 K": 0.039}, "undoped_conductivity_over_relaxation_time_by_axis_1e18_per_ohm_m_s": {"a": {"600 K": 0.0012, "900 K": 0.042}, "c": {"600 K": 0.00095, "900 K": 0.032}}, "undoped_carriers_of_each_sign_per_cm3": {"600 K": 1e+16, "900 K": 4.1e+17}, "fermi_level_above_the_conduction_band_bottom_eV": {"300 K": [-0.07, 0.0, 0.1, 0.35], "600 K": [-0.2, -0.07, 0.07, 0.33], "900 K": [-0.34, -0.17, 0.02, 0.31]}, "conductivity_mass_in_electron_masses": {"300 K": [0.41, 0.41, 0.44, 0.81], "600 K": [0.46, 0.46, 0.5, 0.83], "900 K": [0.54, 0.54, 0.58, 0.87]}, "seebeck_mass_in_electron_masses": {"300 K": [0.67, 0.68, 0.75, 0.95], "600 K": [0.74, 0.74, 0.78, 1.1], "900 K": [0.81, 0.82, 0.85, 1.1]}, "highest_power_factor_over_relaxation_time_1e10_W_per_m_K2_s": {"300 K": 6.1, "600 K": 16, "900 K": 29}, "doping_at_that_power_factor_per_cm3": {"300 K": 7e+19, "600 K": 2e+20, "900 K": 4e+20}, "seebeck_coefficient_at_that_power_factor_microvolt_per_K": {"300 K": -120, "600 K": -140, "900 K": -130}, "gap_of_these_bands_eV": 0.89}, "structure": {"cell": {"a": 5.497, "c": 10.826}, "sites": [["Cu", "2a", 0, 0, 0], ["Cu", "4d", 0, 0.5, 0.25], ["P", "2b", 0, 0, 0.5], ["Se", "8i", 0.239, 0.239, 0.3767]], "relaxed_in": "r²SCAN", "starting_structure": "a calculated one from the Open Quantum Materials Database"}, "ground_state": {"method": "r²SCAN", "program": "dft", "energy_above_hull_meV_per_atom": 0, "magnetic_order": "none"}, "notes_on_the_results": {"notes": ["The bands are r²SCAN's, corrected by a fit to HSE06's own levels at 48 k-points. Near the edges the fit misses a point that is left out of it by about 8 meV, on average.", "The bands have a gap of 0.89 eV, against a gap of 0.23 eV in r²SCAN with spin–orbit coupling. HSE06 was made self-consistent on a thin k-mesh, which can widen a narrow gap by about 0.05 eV.", "Within 0.3 eV of their bottom, the conduction bands have minima at the zone-boundary point k = (0.5, 0.5, 0) (2 valleys) and at Γ (one valley, 0.05 eV higher). Here k is in the reciprocal axes of the conventional cell. Valleys with a barrier of under 15 meV between them count as one.", "The undoped crystal's own electrons and holes change the coefficient by 10 μV/K or more up to 10¹⁸ per cm³ at 900 K, and the second set's often at heavier doping and lower temperature too. Those values hang on the gap, and on giving electrons and holes the same relaxation time.", "The undoped values hang on the gap, and the coefficient above all on the assumption that electrons and holes have the same relaxation time. At 600 K they hold only for a perfect crystal, since a real one's defects can outnumber so few carriers. At 300 K the gap is too wide for the sums to give them."]}, "run_times": {"this_property": ["r²SCAN+SOC single point with band energies, 6 runs (8 atoms, 147 k-points): from 11 s (bands at 12 k-points) to 41 s (bands at 111 k-points) on 16 vCPUs (AMD EPYC), summing to 2.2 min.", "r²SCAN+SOC single point with band energies, 2 runs (8 atoms, 147 k-points): 32 s (bands at 6 k-points) and 34 s (bands at 5 k-points) on 4 vCPUs (AMD EPYC).", "Gaussian-process model of a hybrid's correction to the bands, 4 runs: 2 s each on 4 vCPUs (Intel Xeon), summing to 8 s.", "HSE06+SOC single point with band energies, 3 runs (8 atoms, 3×3×3 k-mesh, light settings): from 1.7 min (bands at 12 k-points) to 1.9 min (bands at 18 k-points) on 16 vCPUs (AMD EPYC), summing to 5.3 min.", "BoltzTraP2, band interpolation and Boltzmann transport (8 atoms, 12 bands, 235 irreducible k-points): 10 s on 4 vCPUs (Intel Xeon).", "BoltzTraP2, band interpolation and search for valleys (8 atoms, 12 bands, 235 irreducible k-points): 12 s on 4 vCPUs (Intel Xeon).", "Together these used 2.1 vCPU-hours."]}}